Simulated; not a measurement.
{"formula": "CdO", "space_group": "P6_3mc", "property": "Pockels effect", "method": {"name": "r²SCAN perturbation theory for χ⁽²⁾, the Raman tensors, the Born charges and the vibrations at Γ, in a clamped cell at 0 K and at low optical frequency", "program": "The DFT code, with our own scripts for combining those by Veithen, Gonze and Ghosez's formula", "known_error": "The error of these figures isn't known, since our tests against measurement counted no such run."}, "notes": ["The remaining notes are on the crystal's structure and ground state.", "The gap of an oxide of Zn, Cd, In or tetravalent Sn in r²SCAN is often half the real one."], "caution": "Some of these results are doubtful; see the notes after them.", "values": {"largest_r_pm_per_V": null, "largest_n3r_pm_per_V": null, "largest_n3r_over_the_permittivity_along_the_field_pm_per_V": null}, "structure": {"cell": {"a": 3.652, "c": 5.626}, "sites": [["Cd", "2b", "1/3", "2/3", 0], ["O", "2b", "1/3", "2/3", 0.3947]], "relaxed_in": "r²SCAN", "starting_structure": "a calculated one from the Open Quantum Materials Database"}, "ground_state": {"method": "r²SCAN", "program": "dft", "energy_above_hull_meV_per_atom": 78, "magnetic_order": "none"}, "notes_on_the_results": {"notes": ["This run failed a check, so its figures are only in these notes, as calculated, and aren't given as values. In r²SCAN the gap is only 0.18 eV, under our limit of 0.3 eV, below which a response of third order may be far off. In r²SCAN the least direct gap is only 0.18 eV, under our limit of 0.7 eV, below which a response of third order depends strongly on the gap, and may not be converged. In r²SCAN the least direct gap is only 0.18 eV, under our limit of 0.3 eV, below which the response to a field may not be converged.", "The electrons' response keeps r²SCAN's own gap, which is about 0.2 eV on its k-mesh, though a mesh can miss the band edges. The cell is clamped, as above its acoustic resonances, so the part that a piezoelectric strain adds is left out.", "r in pm/V, with its electrons' and its ions' parts in brackets, and x along a and z along c: r₅₁ = −27.7 (−29.6, +1.91), r₁₃ = −21.9 (−23.8, +1.93), r₃₃ = −7.68 (+2.91, −10.6), and symmetry gives the rest.", "The largest coefficient for any polarisation of the light and direction of the field is 31.6 pm/V, for light polarised at θ = 48° from z, at any φ, and a field at θ = 60° and at the light's φ. The clamped permittivity along that field is 13.2.", "Of that coefficient, taken as positive, the electrons give +31.5 pm/V and the ions +0.13. The ions' largest parts come from the vibrations at 303 cm⁻¹ (+1.78 pm/V, with its kinetic energy 88% on O and 12% on Cd) and 357 cm⁻¹ (−1.65 pm/V, with 88% on O and 12% on Cd).", "The electrons' refractive index n at low frequency is 2.902 for light polarised across c and 2.603 along it. A field E changes the refractive index n by −n³rE/2.", "The product n³r reaches 680 pm/V, for about the same light and field as r.", "The ratio of n³r to the clamped permittivity along the field reaches 51.7 pm/V, for about the same light and field as n³r. That permittivity is 13.1.", "The remaining notes are on the crystal's structure and ground state.", "The crystal's relaxation began in space group Cmc2_1 with 4 atoms in the primitive cell, and ended within 0.03 Å of the higher symmetry of space group P6_3mc.", "Started from a learned potential's guess instead, DFT relaxes the crystal into another form, with space group P6_3/mmc and 15.32 Å³ per atom, which is 30 meV per atom lower.", "The crystal lies 78 meV per atom above another structure of this formula, a measured one (COD 9006671) in space group Fm-3m."]}, "run_times": {"this_property": ["r²SCAN DFPT Raman tensors and χ⁽²⁾ with their ground state (4 atoms, 196 k-points, 1,152-point k-mesh for the density and further k-points of its own for the field's response): 6.9 min on 16 vCPUs (AMD EPYC).", "r²SCAN DFPT Γ-point phonons, permittivity and Born charges with their ground state (4 atoms, 600 k-points, 2,560-point k-mesh for the density and further k-points of its own for the field's response): 29 s on 16 vCPUs (AMD EPYC).", "Together these used 2.0 vCPU-hours."]}}